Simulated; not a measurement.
{"material": "Nb on BeTe(001)", "family": "semiconductors under one contact", "design": {"semiconductor": "BeTe", "face": "(001)", "contact": "Nb"}, "name": "Nb on BeTe(001)", "semiconductor": "BeTe", "semiconductor_face": "(001)", "contact": "Nb", "contact_structure": "bcc", "contact_space_group": "Im-3m", "spin": "none, so any magnetic order is left out", "terminating_element": null, "segregated_element": null, "method": "Periodic cells of alternating semiconductor and contact, each with two interfaces and its own orientation of the contact, which takes the strain. The learned potential PET-MAD chose each cell's endings and arrangement. Our DFT code then relaxed all but the semiconductor's middle in r²SCAN (PAW, 480 eV). A barrier joins r²SCAN's Fermi level to the bulk's HSE06 band edges through the electrostatic potential in that middle, with spin–orbit coupling in the valence edge. It and the interface energy are means of the cell's two interfaces. The interface energy is against the bulk semiconductor and the strained contact, whose strain energy is the learned potential's, at the chemical potentials given, which are in the middle of any range that is left free, and against the pure element for any added atoms. That with no reservoir has each cell at the potentials that favour it least, of those that the two crystals allow. A relaxation has settled once its forces are under 0.12 eV/Å and the next step promises under 0.03 eV, or once they are under 0.35 eV/Å and two steps have gained under 0.03 eV.", "check_against_measurements": {"summary": "The calculated electron barriers were compared with 84 published values, for cleanly laid metals and a few silicides on 16 semiconductors, and their difference between two semiconductors under one contact was 0.42 eV off (root mean square), or 0.38 eV without two partly finished cases. Diamond, SiC, GaN and ZnO were then set aside, as their barriers had been 0.6 to 1.2 eV off in separate checks of changing the contact, and on the other eleven it was 0.30 eV off, against 0.58 eV for predicting none, with barriers that were 0.16 eV too low on average, and nearly 0.4 eV on ZnS, ZnTe and CdTe. The difference between two contacts on one III–V crystal was worse than predicting none, and so was that between two nitrides or other such compounds on Si or Ge. On Ge, counting a later comparison, six of the seven contacts that were calculated under 0.35 eV measure 0.49 to 0.60. The ordered alloys, InAs, GaSb, AlSb, AlP, BP, BAs, BeTe, CdSe, the polar faces of CdS, compound contacts on any of these but Si and Ge, hole barriers, interface energies and the effect of changing the face are unchecked.", "properties": {"electron barrier": {"bar": "missed, with an error in a change of 0.42 eV, against a bar of 0.40 and 1.50 for predicting no change, once two partly finished cases are counted", "least_change_taken_as_resolved": "0.45 eV"}}, "failed": {"a barrier's change between two contacts on one III–V crystal": "an error in a change of 0.22 eV, against a bar of 0.40 and 0.17 for predicting no change", "a barrier's change between two nitrides or other such compounds on Si or Ge": "an error in a change of 0.36 eV, against a bar of 0.40 and 0.26 for predicting no change"}}, "notes": ["every interface is clean and at 0 K; the search lets the outer 3 to 4 Å of each crystal mix, which for a reactive metal can take up most or all of the contact, as that may be only 11 Å thick", "the search is short and can miss the lowest arrangement, and the barriers have no image lowering or band bending", "the k-mesh is shifted to leave out the zone's centre, so states at a band's very edge aren't sampled; a negative barrier means that the Fermi level lies in the band, and its size is rough", "VASP supplied the band edges' small steps from the k-mesh to the true extrema, and the spin–orbit shift"], "caution": "Some of these results are doubtful; see the notes after them.", "electron_barrier_eV": 1.9, "hole_barrier_eV": 0.51, "hse06_band_gap_eV": 2.41, "interface_energy_J_per_m2": 0.76, "interface_energy_with_no_reservoir_J_per_m2": 1.1, "values_are": "means over the cells", "cells_without_a_result": 0, "barrier_standard_error_eV": 0.28, "barrier_standard_error_is": "from these cells' scatter", "chemical_potentials_against_the_elements_eV": {"Be": -0.47, "Te": -0.47, "Nb": 0.0}, "cells": [{"contact_face": "(110)", "contact_strains_percent": [5.0, -1.0], "area_angstrom2": 48.1, "formula": "Be24Nb35Te28", "electron_barrier_eV": 1.14, "hole_barrier_eV": 1.27, "interface_energy_J_per_m2": 0.67, "rough_electron_barriers_at_the_semiconductors_upper_and_lower_faces_from_the_field_in_its_middle_eV": [1.31, 0.97], "k_mesh": [6, 4, 1], "largest_force_eV_per_angstrom": 0.054, "relaxation_settled": true, "thickest_mixed_layer_angstrom": 0.3, "contact_atoms": 35, "contact_atoms_over_3.6_angstrom_from_the_semiconductors": 20, "structure_from_the_learned_potential": {"lattice_angstrom": [[4.002, 4.002, 0.0], [-8.005, 4.002, 0.0], [-5.31, 0.422, 38.842]], "species": ["Nb", "Nb", "Nb", "Nb", "Nb", "Nb", "Nb", "Nb", "Nb", "Nb", "Nb", "Nb", "Te", "Te", "Te", "Be", "Be", "Be", "Te", "Te", "Te", "Be", "Be", "Be", "Te", "Te", "Te", "Be", "Be", "Be", "Te", "Te", "Te", "Be", "Be", "Be", "Te", "Te", "Te", "Be", "Be", "Be", "Te", "Te", "Te", "Be", "Be", "Be", "Te", "Te", "Te", "Be", "Be", "Be", "Te", "Te", "Te", "Be", "Be", "Be", "Te", "Te", "Te", "Nb", "Nb", "Nb", "Nb", "Nb", "Te", "Nb", "Nb", "Nb", "Nb", "Nb", "Nb", "Nb", "Nb", "Nb", "Nb", "Nb", "Nb", "Nb", "Nb", "Nb", "Nb", "Nb", "Nb"], "cartesian_positions_angstrom": [[-6.644, 3.323, -15.907], [-1.383, 0.677, -15.894], [-4.656, 5.361, -15.903], [0.633, 2.639, -15.895], [-4.013, 2.002, -15.872], [-2.013, 4.002, -15.852], [-6.955, 4.955, -13.744], [2.935, 3.037, -13.741], [-1.81, 2.291, -13.618], [-2.207, 5.708, -13.629], [0.283, 4.227, -13.53], [-4.3, 3.774, -13.531], [0.05, 2.171, -11.348], [-4.047, 5.826, -11.346], [-0.002, 6.0, -11.333], [-2.044, 5.989, -9.89], [-1.959, 2.014, -9.896], [2.005, 2.002, -9.857], [2.025, 4.016, -8.502], [-6.021, 3.988, -8.501], [-1.998, 3.999, -8.498], [-4.005, 3.998, -7.07], [0.008, 4.007, -7.07], [4.004, 4.004, -7.051], [-4.006, 5.998, -5.671], [0.006, 2.005, -5.671], [0.001, 6.003, -5.673], [-2.001, 2.001, -4.245], [-2.001, 6.004, -4.245], [2.001, 2.001, -4.245], [-2.001, 4.002, -2.83], [-6.004, 4.002, -2.83], [2.001, 4.002, -2.83], [0.0, 0.0, -1.415], [0.0, 4.002, -1.415], [-4.002, 4.002, -1.415], [0.0, 2.001, 0.0], [0.0, 6.004, 0.0], [-4.002, 6.004, 0.0], [-2.001, 6.004, 1.415], [2.001, 2.001, 1.415], [-2.001, 2.001, 1.415], [-6.004, 4.002, 2.83], [2.001, 4.002, 2.83], [-2.001, 4.002, 2.83], [0.0, 4.002, 4.245], [-4.002, 4.002, 4.245], [0.0, 0.0, 4.245], [-0.003, 5.999, 5.669], [-4.014, 6.002, 5.66], [0.012, 2.004, 5.669], [-2.022, 5.999, 7.053], [-1.99, 2.0, 7.062], [2.007, 2.017, 7.093], [-2.021, 3.997, 8.476], [-6.026, 3.984, 8.485], [2.03, 4.031, 8.527], [-0.02, 4.013, 9.857], [-4.038, 3.97, 9.852], [-7.967, 3.993, 9.982], [0.053, 2.134, 11.345], [-4.01, 5.892, 11.275], [0.053, 5.951, 11.411], [-1.944, 1.907, 13.601], [-0.027, 3.988, 13.61], [-2.636, 5.226, 13.744], [-5.647, 6.39, 13.624], [-4.584, 3.253, 13.879], [-7.414, 4.166, 13.969], [2.318, 4.114, 15.936], [-2.291, 3.478, 15.978], [-0.288, 5.49, 16.0], [0.317, 2.174, 15.985], [-5.029, 4.815, 16.065], [-2.981, 6.686, 16.209], [-1.958, 1.762, 18.278], [-7.343, 4.436, 18.354], [-4.662, 3.089, 18.363], [0.025, 3.796, 18.334], [-5.347, 6.431, 18.3], [-2.645, 5.042, 18.408], [2.36, 4.106, 20.636], [-3.007, 6.759, 20.677], [-0.307, 5.423, 20.637], [0.363, 2.098, 20.648], [-5.005, 4.75, 20.66], [-2.32, 3.42, 20.634]]}, "structure_relaxed_in_r2scan": {"lattice_angstrom": [[4.002, 4.002, 0.0], [-8.005, 4.002, 0.0], [-5.269, 0.419, 38.728]], "species": ["Nb", "Nb", "Nb", "Nb", "Nb", "Nb", "Nb", "Nb", "Nb", "Nb", "Nb", "Nb", "Te", "Te", "Te", "Be", "Be", "Be", "Te", "Te", "Te", "Be", "Be", "Be", "Te", "Te", "Te", "Be", "Be", "Be", "Te", "Te", "Te", "Be", "Be", "Be", "Te", "Te", "Te", "Be", "Be", "Be", "Te", "Te", "Te", "Be", "Be", "Be", "Te", "Te", "Te", "Be", "Be", "Be", "Te", "Te", "Te", "Be", "Be", "Be", "Te", "Te", "Te", "Nb", "Nb", "Nb", "Nb", "Nb", "Te", "Nb", "Nb", "Nb", "Nb", "Nb", "Nb", "Nb", "Nb", "Nb", "Nb", "Nb", "Nb", "Nb", "Nb", "Nb", "Nb", "Nb", "Nb"], "cartesian_positions_angstrom": [[-6.65, 3.323, -15.863], [-1.382, 0.674, -15.849], [-4.668, 5.357, -15.86], [0.64, 2.645, -15.863], [-4.014, 2.0, -15.851], [-2.01, 4.002, -15.807], [-6.927, 4.964, -13.718], [2.895, 3.023, -13.72], [-1.806, 2.335, -13.613], [-2.207, 5.651, -13.626], [0.294, 4.244, -13.504], [-4.315, 3.751, -13.51], [0.042, 2.186, -11.337], [-4.039, 5.822, -11.341], [0.001, 6.003, -11.313], [-2.037, 5.982, -9.914], [-1.963, 2.023, -9.914], [2.005, 2.0, -9.882], [2.028, 4.015, -8.508], [-6.027, 3.989, -8.508], [-2.0, 4.002, -8.49], [-4.012, 3.998, -7.084], [0.013, 4.007, -7.085], [4.004, 4.002, -7.065], [-4.006, 5.998, -5.664], [0.005, 2.006, -5.664], [0.001, 6.003, -5.666], [-2.001, 2.001, -4.245], [-2.001, 6.004, -4.245], [2.001, 2.001, -4.245], [-2.001, 4.002, -2.83], [-6.004, 4.002, -2.83], [2.001, 4.002, -2.83], [0.0, 0.0, -1.415], [0.0, 4.002, -1.415], [-4.002, 4.002, -1.415], [0.0, 2.001, 0.0], [0.0, 6.004, 0.0], [-4.002, 6.004, 0.0], [-2.001, 6.004, 1.415], [2.001, 2.001, 1.415], [-2.001, 2.001, 1.415], [-6.004, 4.002, 2.83], [2.001, 4.002, 2.83], [-2.001, 4.002, 2.83], [0.0, 4.002, 4.245], [-4.002, 4.002, 4.245], [0.0, 0.0, 4.245], [-0.01, 5.998, 5.664], [-4.024, 6.001, 5.655], [0.003, 2.004, 5.665], [-2.033, 5.993, 7.066], [-2.0, 1.991, 7.075], [1.997, 2.008, 7.106], [-2.035, 3.991, 8.476], [-6.052, 3.978, 8.494], [2.021, 4.021, 8.533], [-0.035, 4.001, 9.859], [-4.058, 3.955, 9.867], [-7.988, 3.993, 10.013], [0.044, 2.157, 11.367], [-4.044, 5.869, 11.296], [0.016, 5.942, 11.359], [-2.034, 2.044, 13.593], [-0.04, 4.012, 13.638], [-2.606, 5.204, 13.724], [-5.638, 6.388, 13.677], [-4.547, 3.287, 13.794], [-7.432, 4.188, 13.919], [2.322, 4.142, 15.922], [-2.27, 3.498, 15.962], [-0.267, 5.494, 16.008], [0.353, 2.176, 15.97], [-4.974, 4.805, 16.047], [-2.96, 6.707, 16.16], [-1.928, 1.755, 18.267], [-7.307, 4.419, 18.303], [-4.63, 3.081, 18.326], [0.054, 3.78, 18.302], [-5.317, 6.433, 18.282], [-2.615, 5.054, 18.357], [2.39, 4.087, 20.574], [-2.97, 6.759, 20.626], [-0.261, 5.417, 20.551], [0.392, 2.078, 20.604], [-4.963, 4.752, 20.581], [-2.28, 3.432, 20.577]]}}, {"contact_face": "(211)", "contact_strains_percent": [4.3, -4.2], "area_angstrom2": 80.1, "formula": "Be40Nb62Te47", "electron_barrier_eV": 2.38, "hole_barrier_eV": 0.02, "interface_energy_J_per_m2": 0.76, "rough_electron_barriers_at_the_semiconductors_upper_and_lower_faces_from_the_field_in_its_middle_eV": [2.43, 2.33], "k_mesh": [4, 4, 1], "largest_force_eV_per_angstrom": 0.082, "relaxation_settled": true, "thickest_mixed_layer_angstrom": 0.3, "contact_atoms": 62, "contact_atoms_over_3.6_angstrom_from_the_semiconductors": 36, "structure_from_the_learned_potential": {"lattice_angstrom": [[4.002, 8.005, 0.0], [-8.005, 4.002, 0.0], [0.18, 2.01, 40.153]], "species": ["Nb", "Nb", "Nb", "Nb", "Nb", "Nb", "Nb", "Nb", "Nb", "Nb", "Nb", "Nb", "Nb", "Nb", "Nb", "Nb", "Nb", "Nb", "Be", "Be", "Te", "Nb", "Te", "Te", "Te", "Te", "Te", "Be", "Be", "Be", "Te", "Te", "Te", "Te", "Te", "Be", "Be", "Be", "Be", "Be", "Te", "Te", "Te", "Te", "Te", "Be", "Be", "Be", "Be", "Be", "Te", "Te", "Te", "Te", "Te", "Be", "Be", "Be", "Be", "Be", "Te", "Te", "Te", "Te", "Te", "Be", "Be", "Be", "Be", "Be", "Te", "Te", "Te", "Te", "Te", "Be", "Be", "Be", "Be", "Be", "Te", "Te", "Te", "Te", "Te", "Be", "Be", "Be", "Be", "Be", "Te", "Te", "Te", "Te", "Te", "Be", "Be", "Be", "Te", "Te", "Te", "Te", "Te", "Te", "Nb", "Be", "Be", "Nb", "Nb", "Nb", "Nb", "Nb", "Nb", "Nb", "Nb", "Nb", "Nb", "Nb", "Nb", "Nb", "Nb", "Nb", "Nb", "Nb", "Nb", "Nb", "Nb", "Nb", "Nb", "Nb", "Nb", "Nb", "Nb", "Nb", "Nb", "Nb", "Nb", "Nb", "Nb", "Nb", "Nb", "Nb", "Nb", "Nb", "Nb", "Nb", "Nb", "Nb", "Nb"], "cartesian_positions_angstrom": [[-0.881, 0.82, -16.694], [0.472, 3.514, -16.652], [-3.521, 5.532, -16.607], [1.825, 6.164, -16.613], [-2.198, 8.191, -16.586], [-4.854, 2.822, -16.58], [-2.01, 3.65, -15.39], [-3.248, 10.976, -15.39], [-0.64, 6.268, -15.358], [0.673, 8.948, -15.308], [-4.637, 8.291, -15.282], [-5.937, 5.637, -15.249], [-0.475, 1.84, -14.021], [2.358, 7.165, -13.954], [0.865, 4.437, -13.897], [-3.002, 6.493, -13.875], [-1.629, 9.23, -13.723], [-4.23, 3.789, -13.692], [-1.636, 4.262, -13.063], [-2.758, 1.754, -13.034], [-6.964, 3.827, -12.702], [-5.723, 6.359, -12.655], [-0.201, 6.919, -12.653], [-4.504, 8.844, -12.484], [-0.204, 3.026, -11.416], [-3.473, 5.481, -11.298], [-0.24, 10.088, -11.206], [-2.202, 2.022, -9.741], [-5.87, 6.087, -9.595], [-2.24, 5.942, -9.285], [2.027, 7.95, -8.68], [-6.036, 3.983, -8.563], [2.048, 4.148, -8.523], [-2.011, 8.087, -8.552], [-1.987, 3.902, -8.251], [0.051, 8.0, -7.191], [-0.04, 0.049, -7.163], [-3.995, 8.01, -7.082], [-4.133, 4.013, -7.005], [0.149, 3.964, -6.997], [-0.018, 9.97, -5.662], [-4.011, 6.022, -5.632], [-4.001, 10.036, -5.681], [0.01, 1.974, -5.63], [0.019, 6.022, -5.674], [2.001, 6.004, -4.245], [-2.001, 2.001, -4.245], [-2.001, 6.004, -4.245], [-2.001, 10.006, -4.245], [-6.004, 6.004, -4.245], [2.001, 8.005, -2.83], [-2.001, 4.002, -2.83], [-2.001, 8.005, -2.83], [-6.004, 4.002, -2.83], [-6.004, 8.005, -2.83], [-4.002, 8.005, -1.415], [0.0, 0.0, -1.415], [0.0, 4.002, -1.415], [0.0, 8.005, -1.415], [-4.002, 4.002, -1.415], [-4.002, 10.006, 0.0], [0.0, 2.001, 0.0], [0.0, 6.004, 0.0], [0.0, 10.006, 0.0], [-4.002, 6.004, 0.0], [-2.001, 6.004, 1.415], [-2.001, 10.006, 1.415], [-6.004, 6.004, 1.415], [2.001, 6.004, 1.415], [-2.001, 2.001, 1.415], [-2.001, 8.005, 2.83], [-6.004, 4.002, 2.83], [-6.004, 8.005, 2.83], [2.001, 8.005, 2.83], [-2.001, 4.002, 2.83], [0.0, 4.002, 4.245], [0.0, 8.005, 4.245], [-4.002, 4.002, 4.245], [-4.002, 8.005, 4.245], [4.002, 8.005, 4.245], [-0.03, 5.998, 5.665], [-0.007, 10.012, 5.645], [-3.995, 5.993, 5.663], [-3.997, 9.999, 5.636], [0.008, 2.011, 5.658], [2.001, 6.073, 7.023], [-2.002, 2.059, 7.085], [-2.015, 9.996, 7.091], [-5.991, 5.885, 7.087], [-2.025, 5.982, 7.157], [1.904, 8.044, 8.392], [-1.979, 8.005, 8.54], [-5.872, 3.928, 8.531], [-5.98, 8.004, 8.49], [-2.102, 4.017, 8.621], [-0.017, 0.029, 9.473], [-0.039, 3.684, 9.595], [-3.953, 8.292, 9.746], [0.192, 1.82, 11.135], [-4.547, 10.281, 11.218], [0.109, 8.566, 11.51], [-3.574, 6.899, 12.396], [0.138, 4.782, 12.693], [-5.068, 3.893, 12.702], [-2.322, 9.361, 12.73], [-1.352, 1.833, 13.006], [1.618, 7.562, 13.063], [-6.372, 6.45, 13.731], [-3.77, 11.908, 13.787], [-5.044, 9.265, 13.869], [-0.927, 7.259, 13.93], [-2.436, 4.546, 13.95], [-3.599, 1.867, 14.069], [-3.44, 7.408, 15.263], [-0.723, 2.763, 15.277], [-2.117, 10.064, 15.3], [0.604, 5.436, 15.377], [1.975, 8.058, 15.407], [-4.801, 4.722, 15.419], [-5.846, 7.512, 16.596], [-7.204, 4.891, 16.598], [-1.879, 5.536, 16.622], [-4.534, 10.17, 16.618], [-0.516, 8.176, 16.682], [-3.155, 2.872, 16.712], [-1.583, 1.008, 18.078], [-5.646, 2.979, 18.01], [1.068, 6.332, 18.081], [-2.967, 8.318, 18.041], [-0.255, 3.675, 18.027], [-4.296, 5.694, 18.066], [-4.038, 11.125, 19.398], [-0.056, 9.13, 19.41], [-5.382, 8.455, 19.41], [-1.39, 6.457, 19.397], [-6.714, 5.797, 19.407], [-2.722, 3.79, 19.403], [-2.49, 9.255, 20.76], [1.524, 7.25, 20.775], [-3.834, 6.584, 20.773], [0.189, 4.576, 20.763], [-5.162, 3.911, 20.759], [-1.143, 1.913, 20.766], [-0.936, 7.376, 22.09], [-4.911, 9.38, 22.124], [-2.282, 4.698, 22.088], [-6.23, 6.721, 22.169], [-3.615, 2.031, 22.13], [-7.574, 4.014, 22.106]]}, "structure_relaxed_in_r2scan": {"lattice_angstrom": [[4.002, 8.005, 0.0], [-8.005, 4.002, 0.0], [0.177, 1.986, 40.077]], "species": ["Nb", "Nb", "Nb", "Nb", "Nb", "Nb", "Nb", "Nb", "Nb", "Nb", "Nb", "Nb", "Nb", "Nb", "Nb", "Nb", "Nb", "Nb", "Be", "Be", "Te", "Nb", "Te", "Te", "Te", "Te", "Te", "Be", "Be", "Be", "Te", "Te", "Te", "Te", "Te", "Be", "Be", "Be", "Be", "Be", "Te", "Te", "Te", "Te", "Te", "Be", "Be", "Be", "Be", "Be", "Te", "Te", "Te", "Te", "Te", "Be", "Be", "Be", "Be", "Be", "Te", "Te", "Te", "Te", "Te", "Be", "Be", "Be", "Be", "Be", "Te", "Te", "Te", "Te", "Te", "Be", "Be", "Be", "Be", "Be", "Te", "Te", "Te", "Te", "Te", "Be", "Be", "Be", "Be", "Be", "Te", "Te", "Te", "Te", "Te", "Be", "Be", "Be", "Te", "Te", "Te", "Te", "Te", "Te", "Nb", "Be", "Be", "Nb", "Nb", "Nb", "Nb", "Nb", "Nb", "Nb", "Nb", "Nb", "Nb", "Nb", "Nb", "Nb", "Nb", "Nb", "Nb", "Nb", "Nb", "Nb", "Nb", "Nb", "Nb", "Nb", "Nb", "Nb", "Nb", "Nb", "Nb", "Nb", "Nb", "Nb", "Nb", "Nb", "Nb", "Nb", "Nb", "Nb", "Nb", "Nb", "Nb", "Nb", "Nb"], "cartesian_positions_angstrom": [[-0.912, 0.818, -16.661], [0.443, 3.508, -16.629], [-3.532, 5.523, -16.56], [1.834, 6.167, -16.613], [-2.225, 8.178, -16.578], [-4.874, 2.796, -16.554], [-2.034, 3.638, -15.335], [-3.254, 11.002, -15.372], [-0.669, 6.25, -15.331], [0.647, 8.937, -15.248], [-4.649, 8.312, -15.254], [-5.972, 5.637, -15.293], [-0.471, 1.837, -14.024], [2.383, 7.172, -13.939], [0.853, 4.429, -13.928], [-3.03, 6.525, -13.844], [-1.7, 9.249, -13.687], [-4.276, 3.793, -13.685], [-1.665, 4.279, -13.02], [-2.708, 1.826, -12.989], [-7.004, 3.833, -12.65], [-5.715, 6.371, -12.737], [-0.18, 7.014, -12.683], [-4.515, 8.839, -12.427], [-0.197, 3.063, -11.429], [-3.524, 5.455, -11.295], [-0.267, 10.119, -11.21], [-2.174, 2.034, -9.747], [-5.84, 6.062, -9.539], [-2.226, 5.93, -9.282], [2.026, 7.961, -8.676], [-6.026, 3.97, -8.544], [2.051, 4.145, -8.536], [-2.008, 8.082, -8.569], [-1.979, 3.896, -8.244], [0.043, 7.998, -7.18], [-0.049, 0.046, -7.148], [-3.999, 8.012, -7.082], [-4.118, 4.008, -6.988], [0.159, 3.963, -6.992], [-0.019, 9.971, -5.665], [-4.008, 6.026, -5.638], [-4.002, 10.035, -5.687], [0.015, 1.975, -5.633], [0.022, 6.021, -5.68], [2.001, 6.004, -4.245], [-2.001, 2.001, -4.245], [-2.001, 6.004, -4.245], [-2.001, 10.006, -4.245], [-6.004, 6.004, -4.245], [2.001, 8.005, -2.83], [-2.001, 4.002, -2.83], [-2.001, 8.005, -2.83], [-6.004, 4.002, -2.83], [-6.004, 8.005, -2.83], [-4.002, 8.005, -1.415], [0.0, 0.0, -1.415], [0.0, 4.002, -1.415], [0.0, 8.005, -1.415], [-4.002, 4.002, -1.415], [-4.002, 10.006, 0.0], [0.0, 2.001, 0.0], [0.0, 6.004, 0.0], [0.0, 10.006, 0.0], [-4.002, 6.004, 0.0], [-2.001, 6.004, 1.415], [-2.001, 10.006, 1.415], [-6.004, 6.004, 1.415], [2.001, 6.004, 1.415], [-2.001, 2.001, 1.415], [-2.001, 8.005, 2.83], [-6.004, 4.002, 2.83], [-6.004, 8.005, 2.83], [2.001, 8.005, 2.83], [-2.001, 4.002, 2.83], [0.0, 4.002, 4.245], [0.0, 8.005, 4.245], [-4.002, 4.002, 4.245], [-4.002, 8.005, 4.245], [4.002, 8.005, 4.245], [-0.028, 5.999, 5.672], [-0.007, 10.011, 5.652], [-3.99, 5.992, 5.669], [-3.999, 9.998, 5.647], [0.005, 2.011, 5.66], [1.995, 6.068, 7.022], [-2.005, 2.056, 7.075], [-2.01, 9.996, 7.087], [-5.992, 5.871, 7.06], [-2.013, 5.974, 7.148], [1.907, 8.043, 8.406], [-1.978, 8.006, 8.547], [-5.897, 3.934, 8.523], [-5.983, 7.98, 8.48], [-2.106, 4.005, 8.62], [-0.016, 0.027, 9.508], [-0.042, 3.633, 9.552], [-3.962, 8.29, 9.716], [0.174, 1.796, 11.191], [-4.557, 10.259, 11.225], [0.182, 8.604, 11.55], [-3.568, 6.934, 12.405], [0.115, 4.711, 12.778], [-5.054, 3.906, 12.659], [-2.309, 9.358, 12.727], [-1.496, 1.774, 12.907], [1.622, 7.431, 13.062], [-6.3, 6.476, 13.734], [-3.748, 11.96, 13.759], [-4.994, 9.25, 13.887], [-0.919, 7.299, 13.966], [-2.473, 4.584, 13.954], [-3.62, 1.925, 14.105], [-3.402, 7.432, 15.27], [-0.71, 2.795, 15.215], [-2.097, 10.095, 15.316], [0.637, 5.485, 15.376], [1.988, 8.1, 15.366], [-4.805, 4.728, 15.418], [-5.824, 7.555, 16.61], [-7.198, 4.95, 16.583], [-1.882, 5.566, 16.639], [-4.509, 10.214, 16.584], [-0.491, 8.225, 16.675], [-3.126, 2.914, 16.698], [-1.575, 1.023, 18.045], [-5.632, 3.009, 17.997], [1.073, 6.346, 18.049], [-2.977, 8.341, 18.021], [-0.258, 3.683, 18.008], [-4.305, 5.702, 18.045], [-4.035, 11.13, 19.349], [-0.053, 9.132, 19.367], [-5.396, 8.458, 19.388], [-1.393, 6.462, 19.379], [-6.716, 5.806, 19.371], [-2.727, 3.801, 19.368], [-2.487, 9.248, 20.716], [1.524, 7.243, 20.724], [-3.845, 6.577, 20.753], [0.179, 4.581, 20.741], [-5.17, 3.9, 20.737], [-1.15, 1.906, 20.734], [-0.943, 7.368, 22.056], [-4.898, 9.365, 22.082], [-2.296, 4.684, 22.052], [-6.245, 6.702, 22.116], [-3.62, 2.023, 22.093], [-7.576, 4.009, 22.066]]}}, {"contact_face": "(110)", "contact_strains_percent": [3.6, 0.2], "area_angstrom2": 80.1, "formula": "Be38Nb61Te45", "electron_barrier_eV": 1.85, "hole_barrier_eV": 0.56, "interface_energy_J_per_m2": 0.77, "rough_electron_barriers_at_the_semiconductors_upper_and_lower_faces_from_the_field_in_its_middle_eV": [1.61, 2.09], "k_mesh": [6, 2, 1], "largest_force_eV_per_angstrom": 0.08, "relaxation_settled": true, "thickest_mixed_layer_angstrom": 0.0, "contact_atoms": 61, "contact_atoms_over_3.6_angstrom_from_the_semiconductors": 40, "structure_from_the_learned_potential": {"lattice_angstrom": [[4.002, 4.002, 0.0], [-12.007, 8.005, 0.0], [3.352, -3.842, 38.893]], "species": ["Nb", "Nb", "Nb", "Nb", "Nb", "Nb", "Nb", "Nb", "Nb", "Nb", "Nb", "Nb", "Nb", "Nb", "Nb", "Nb", "Nb", "Nb", "Nb", "Nb", "Te", "Te", "Te", "Te", "Te", "Be", "Be", "Be", "Be", "Te", "Te", "Te", "Te", "Te", "Be", "Be", "Be", "Be", "Be", "Te", "Te", "Te", "Te", "Te", "Be", "Be", "Be", "Be", "Be", "Te", "Te", "Te", "Te", "Te", "Be", "Be", "Be", "Be", "Be", "Te", "Te", "Te", "Te", "Te", "Be", "Be", "Be", "Be", "Be", "Te", "Te", "Te", "Te", "Te", "Be", "Be", "Be", "Be", "Be", "Te", "Te", "Te", "Te", "Te", "Be", "Be", "Be", "Be", "Be", "Te", "Te", "Te", "Te", "Te", "Be", "Be", "Be", "Be", "Te", "Te", "Te", "Te", "Te", "Nb", "Nb", "Nb", "Nb", "Nb", "Nb", "Nb", "Nb", "Nb", "Nb", "Nb", "Nb", "Nb", "Nb", "Nb", "Nb", "Nb", "Nb", "Nb", "Nb", "Nb", "Nb", "Nb", "Nb", "Nb", "Nb", "Nb", "Nb", "Nb", "Nb", "Nb", "Nb", "Nb", "Nb", "Nb", "Nb", "Nb", "Nb", "Nb", "Nb", "Nb"], "cartesian_positions_angstrom": [[-2.43, 6.229, -16.038], [-5.716, 5.033, -16.012], [2.449, 3.089, -16.001], [-3.172, 3.434, -16.009], [-10.414, 8.238, -15.95], [0.001, 4.673, -15.959], [-0.763, 1.894, -15.943], [-4.875, 7.84, -15.92], [-7.253, 9.428, -15.874], [-8.045, 6.627, -15.864], [-4.061, 5.545, -13.905], [0.945, 2.58, -13.84], [-0.834, 6.918, -13.845], [-8.847, 8.78, -13.672], [1.662, 5.366, -13.643], [-8.011, 11.736, -13.624], [-6.512, 7.221, -13.605], [-1.478, 4.098, -13.609], [-5.694, 10.008, -13.565], [-3.348, 8.3, -13.601], [-0.429, 1.84, -11.585], [-7.669, 9.952, -11.448], [-7.892, 6.061, -11.338], [-0.16, 5.764, -11.37], [-3.968, 6.257, -11.269], [-5.915, 6.081, -9.821], [-2.139, 1.901, -9.773], [-2.052, 6.014, -9.8], [-5.909, 10.048, -9.722], [-10.002, 8.091, -8.57], [1.986, 3.899, -8.564], [-2.03, 3.981, -8.493], [-5.968, 4.038, -8.466], [-5.994, 8.02, -8.418], [-8.01, 12.007, -7.162], [0.068, 3.979, -7.107], [-8.102, 8.023, -7.08], [-3.984, 8.024, -7.033], [-3.984, 3.995, -7.028], [-0.0, 1.989, -5.671], [-7.998, 6.017, -5.648], [-8.009, 10.02, -5.664], [-0.007, 5.985, -5.66], [-3.992, 6.008, -5.648], [-6.004, 10.006, -4.245], [-2.001, 6.004, -4.245], [-6.004, 6.004, -4.245], [2.001, 2.001, -4.245], [-2.001, 2.001, -4.245], [-10.006, 8.005, -2.83], [-2.001, 8.005, -2.83], [-6.004, 8.005, -2.83], [2.001, 4.002, -2.83], [-2.001, 4.002, -2.83], [-4.002, 8.005, -1.415], [0.0, 4.002, -1.415], [-4.002, 4.002, -1.415], [-8.005, 8.005, -1.415], [4.002, 4.002, -1.415], [-8.005, 6.004, 0.0], [0.0, 6.004, 0.0], [-4.002, 6.004, 0.0], [-8.005, 10.006, 0.0], [0.0, 2.001, 0.0], [-2.001, 6.004, 1.415], [2.001, 2.001, 1.415], [-2.001, 2.001, 1.415], [-6.004, 6.004, 1.415], [-6.004, 10.006, 1.415], [-2.001, 8.005, 2.83], [2.001, 4.002, 2.83], [-2.001, 4.002, 2.83], [-6.004, 8.005, 2.83], [-10.006, 8.005, 2.83], [0.0, 4.002, 4.245], [-8.005, 8.005, 4.245], [4.002, 4.002, 4.245], [-4.002, 4.002, 4.245], [-4.002, 8.005, 4.245], [-0.013, 5.998, 5.689], [-8.011, 10.012, 5.649], [-0.023, 1.989, 5.664], [-3.983, 5.995, 5.668], [-7.994, 6.016, 5.65], [-10.023, 9.983, 7.012], [-5.996, 10.014, 7.019], [-5.985, 5.908, 7.074], [-2.019, 2.109, 7.097], [-2.011, 6.016, 7.176], [-5.974, 8.021, 8.397], [1.982, 3.935, 8.471], [-9.991, 8.032, 8.478], [-2.107, 3.982, 8.589], [-5.921, 4.024, 8.583], [-3.956, 8.154, 9.738], [-7.924, 8.034, 9.767], [-0.1, 3.932, 9.786], [-8.009, 11.933, 9.81], [-7.61, 9.973, 11.278], [-7.908, 6.205, 11.364], [-0.105, 5.684, 11.455], [-0.309, 1.838, 11.496], [-4.211, 6.63, 11.589], [1.976, 3.533, 11.593], [-6.323, 7.143, 13.571], [-5.65, 9.957, 13.562], [-8.793, 8.77, 13.613], [-1.352, 4.132, 13.69], [1.763, 5.36, 13.696], [-7.985, 11.637, 13.688], [-3.155, 8.383, 13.706], [-0.713, 6.837, 13.904], [0.961, 2.446, 13.939], [-3.838, 5.467, 13.977], [-7.952, 6.584, 15.899], [-7.167, 9.333, 15.911], [-4.729, 7.818, 15.936], [-10.311, 8.146, 15.96], [0.132, 4.628, 16.062], [-3.038, 3.398, 16.098], [2.579, 3.028, 16.056], [-5.556, 5.025, 16.064], [-0.642, 1.837, 16.093], [-2.286, 6.213, 16.118], [-8.68, 8.758, 18.279], [-5.497, 9.99, 18.27], [0.943, 2.387, 18.342], [-7.868, 11.576, 18.298], [-1.488, 4.01, 18.368], [1.727, 5.208, 18.352], [-3.913, 5.623, 18.354], [-0.701, 6.826, 18.372], [-6.299, 7.217, 18.286], [-3.115, 8.434, 18.306], [-10.263, 8.183, 20.61], [-7.062, 9.4, 20.608], [-0.681, 1.794, 20.617], [2.527, 2.986, 20.6], [-3.096, 3.421, 20.668], [0.105, 4.616, 20.653], [-5.487, 5.007, 20.65], [-2.299, 6.213, 20.67], [-7.864, 6.611, 20.608], [-4.671, 7.816, 20.642]]}, "structure_relaxed_in_r2scan": {"lattice_angstrom": [[4.002, 4.002, 0.0], [-12.007, 8.005, 0.0], [3.395, -3.851, 38.793]], "species": ["Nb", "Nb", "Nb", "Nb", "Nb", "Nb", "Nb", "Nb", "Nb", "Nb", "Nb", "Nb", "Nb", "Nb", "Nb", "Nb", "Nb", "Nb", "Nb", "Nb", "Te", "Te", "Te", "Te", "Te", "Be", "Be", "Be", "Be", "Te", "Te", "Te", "Te", "Te", "Be", "Be", "Be", "Be", "Be", "Te", "Te", "Te", "Te", "Te", "Be", "Be", "Be", "Be", "Be", "Te", "Te", "Te", "Te", "Te", "Be", "Be", "Be", "Be", "Be", "Te", "Te", "Te", "Te", "Te", "Be", "Be", "Be", "Be", "Be", "Te", "Te", "Te", "Te", "Te", "Be", "Be", "Be", "Be", "Be", "Te", "Te", "Te", "Te", "Te", "Be", "Be", "Be", "Be", "Be", "Te", "Te", "Te", "Te", "Te", "Be", "Be", "Be", "Be", "Te", "Te", "Te", "Te", "Te", "Nb", "Nb", "Nb", "Nb", "Nb", "Nb", "Nb", "Nb", "Nb", "Nb", "Nb", "Nb", "Nb", "Nb", "Nb", "Nb", "Nb", "Nb", "Nb", "Nb", "Nb", "Nb", "Nb", "Nb", "Nb", "Nb", "Nb", "Nb", "Nb", "Nb", "Nb", "Nb", "Nb", "Nb", "Nb", "Nb", "Nb", "Nb", "Nb", "Nb", "Nb"], "cartesian_positions_angstrom": [[-2.446, 6.184, -16.053], [-5.694, 4.984, -16.002], [2.475, 3.084, -15.968], [-3.178, 3.395, -16.025], [-10.395, 8.251, -15.889], [0.002, 4.642, -15.972], [-0.742, 1.876, -15.939], [-4.859, 7.795, -15.858], [-7.232, 9.405, -15.82], [-8.027, 6.601, -15.827], [-3.999, 5.475, -13.917], [1.021, 2.573, -13.792], [-0.877, 6.871, -13.848], [-8.823, 8.748, -13.604], [1.64, 5.319, -13.648], [-8.004, 11.728, -13.601], [-6.432, 7.178, -13.565], [-1.45, 4.052, -13.615], [-5.664, 10.008, -13.56], [-3.283, 8.298, -13.569], [-0.452, 1.844, -11.598], [-7.631, 9.97, -11.433], [-7.895, 6.093, -11.329], [-0.195, 5.762, -11.369], [-4.01, 6.278, -11.288], [-5.92, 6.1, -9.811], [-2.167, 1.912, -9.784], [-2.086, 6.034, -9.81], [-5.901, 10.051, -9.697], [-10.003, 8.096, -8.554], [1.986, 3.915, -8.559], [-2.044, 3.992, -8.503], [-5.977, 4.046, -8.472], [-6.002, 8.031, -8.402], [-8.016, 12.015, -7.147], [0.06, 3.989, -7.106], [-8.1, 8.03, -7.062], [-3.983, 8.027, -7.027], [-3.992, 4.0, -7.03], [-0.001, 1.998, -5.672], [-8.0, 6.021, -5.644], [-8.015, 10.029, -5.66], [-0.01, 5.991, -5.661], [-3.993, 6.011, -5.648], [-6.004, 10.006, -4.245], [-2.001, 6.004, -4.245], [-6.004, 6.004, -4.245], [2.001, 2.001, -4.245], [-2.001, 2.001, -4.245], [-10.006, 8.005, -2.83], [-2.001, 8.005, -2.83], [-6.004, 8.005, -2.83], [2.001, 4.002, -2.83], [-2.001, 4.002, -2.83], [-4.002, 8.005, -1.415], [0.0, 4.002, -1.415], [-4.002, 4.002, -1.415], [-8.005, 8.005, -1.415], [4.002, 4.002, -1.415], [-8.005, 6.004, 0.0], [0.0, 6.004, 0.0], [-4.002, 6.004, 0.0], [-8.005, 10.006, 0.0], [0.0, 2.001, 0.0], [-2.001, 6.004, 1.415], [2.001, 2.001, 1.415], [-2.001, 2.001, 1.415], [-6.004, 6.004, 1.415], [-6.004, 10.006, 1.415], [-2.001, 8.005, 2.83], [2.001, 4.002, 2.83], [-2.001, 4.002, 2.83], [-6.004, 8.005, 2.83], [-10.006, 8.005, 2.83], [0.0, 4.002, 4.245], [-8.005, 8.005, 4.245], [4.002, 4.002, 4.245], [-4.002, 4.002, 4.245], [-4.002, 8.005, 4.245], [-0.016, 6.008, 5.69], [-8.01, 10.014, 5.65], [-0.02, 1.995, 5.665], [-3.987, 5.996, 5.671], [-7.998, 6.018, 5.654], [-10.018, 9.993, 7.019], [-6.002, 10.02, 7.025], [-5.988, 5.913, 7.071], [-2.018, 2.136, 7.089], [-2.013, 6.028, 7.171], [-5.98, 8.026, 8.407], [1.998, 3.963, 8.471], [-10.003, 8.043, 8.495], [-2.095, 4.004, 8.588], [-5.939, 4.037, 8.589], [-3.977, 8.167, 9.761], [-7.94, 8.04, 9.762], [-0.075, 3.942, 9.782], [-8.006, 11.958, 9.841], [-7.624, 9.951, 11.272], [-7.93, 6.25, 11.411], [-0.118, 5.674, 11.496], [-0.357, 1.895, 11.52], [-4.209, 6.596, 11.576], [1.997, 3.546, 11.561], [-6.302, 7.123, 13.594], [-5.71, 9.898, 13.556], [-8.829, 8.699, 13.571], [-1.33, 4.15, 13.734], [1.795, 5.367, 13.689], [-8.027, 11.61, 13.654], [-3.15, 8.362, 13.676], [-0.722, 6.888, 13.934], [0.957, 2.455, 13.948], [-3.801, 5.488, 14.011], [-7.967, 6.55, 15.896], [-7.201, 9.281, 15.878], [-4.747, 7.809, 15.935], [-10.342, 8.097, 15.902], [0.155, 4.672, 16.067], [-3.023, 3.442, 16.119], [2.566, 2.992, 16.029], [-5.557, 5.024, 16.069], [-0.648, 1.851, 16.087], [-2.288, 6.237, 16.147], [-8.71, 8.688, 18.201], [-5.506, 9.936, 18.205], [0.94, 2.372, 18.277], [-7.881, 11.527, 18.196], [-1.461, 4.04, 18.388], [1.736, 5.226, 18.309], [-3.9, 5.628, 18.402], [-0.695, 6.848, 18.39], [-6.282, 7.196, 18.277], [-3.123, 8.434, 18.305], [-10.244, 8.116, 20.479], [-7.063, 9.362, 20.516], [-0.652, 1.75, 20.519], [2.519, 2.93, 20.48], [-3.048, 3.408, 20.654], [0.118, 4.612, 20.598], [-5.452, 4.988, 20.654], [-2.268, 6.201, 20.675], [-7.812, 6.599, 20.555], [-4.638, 7.815, 20.62]]}}, {"contact_face": "(211)", "contact_strains_percent": [1.0, -1.0], "area_angstrom2": 80.1, "formula": "Be38Nb58Te46", "electron_barrier_eV": 2.24, "hole_barrier_eV": 0.17, "interface_energy_J_per_m2": 0.85, "rough_electron_barriers_at_the_semiconductors_upper_and_lower_faces_from_the_field_in_its_middle_eV": [2.02, 2.46], "k_mesh": [6, 2, 1], "largest_force_eV_per_angstrom": 0.082, "relaxation_settled": true, "thickest_mixed_layer_angstrom": 0.9, "contact_atoms": 58, "contact_atoms_over_3.6_angstrom_from_the_semiconductors": 32, "structure_from_the_learned_potential": {"lattice_angstrom": [[4.002, 4.002, 0.0], [-12.007, 8.005, 0.0], [4.798, -2.519, 38.806]], "species": ["Nb", "Nb", "Nb", "Nb", "Nb", "Nb", "Nb", "Nb", "Nb", "Nb", "Nb", "Nb", "Te", "Te", "Nb", "Nb", "Nb", "Be", "Te", "Te", "Te", "Te", "Be", "Be", "Be", "Te", "Te", "Te", "Te", "Te", "Be", "Be", "Be", "Be", "Be", "Te", "Te", "Te", "Te", "Te", "Be", "Be", "Be", "Be", "Be", "Te", "Te", "Te", "Te", "Te", "Be", "Be", "Be", "Be", "Be", "Te", "Te", "Te", "Te", "Te", "Be", "Be", "Be", "Be", "Be", "Te", "Te", "Te", "Te", "Te", "Be", "Be", "Be", "Be", "Be", "Te", "Te", "Te", "Te", "Te", "Be", "Be", "Be", "Be", "Be", "Te", "Te", "Te", "Te", "Te", "Be", "Be", "Be", "Te", "Te", "Te", "Te", "Nb", "Te", "Be", "Nb", "Nb", "Nb", "Nb", "Nb", "Nb", "Nb", "Nb", "Nb", "Nb", "Nb", "Nb", "Nb", "Nb", "Nb", "Nb", "Nb", "Nb", "Nb", "Nb", "Nb", "Nb", "Nb", "Nb", "Nb", "Nb", "Nb", "Nb", "Nb", "Nb", "Nb", "Nb", "Nb", "Nb", "Nb", "Nb", "Nb", "Nb", "Nb", "Nb", "Nb", "Nb"], "cartesian_positions_angstrom": [[-7.439, 6.014, -15.823], [-10.704, 9.324, -15.905], [-0.212, 6.675, -15.841], [-5.444, 7.96, -15.747], [-2.171, 4.631, -15.831], [-8.742, 11.276, -15.741], [-1.814, 1.585, -14.629], [0.183, 3.649, -14.568], [-3.208, 7.012, -14.35], [-6.431, 10.135, -14.299], [-8.45, 8.245, -14.289], [-5.195, 5.0, -14.3], [-11.293, 8.569, -13.286], [-7.906, 5.534, -13.096], [-1.037, 5.893, -13.212], [-2.939, 3.75, -13.136], [2.431, 2.882, -13.032], [1.254, 5.037, -12.445], [-0.423, 3.307, -11.836], [-7.59, 9.327, -11.731], [-3.679, 6.059, -11.748], [0.329, 6.456, -10.704], [1.798, 4.335, -10.539], [-1.895, 6.102, -9.536], [-6.381, 9.859, -9.547], [-10.033, 8.018, -8.708], [-6.051, 4.19, -8.524], [-5.983, 7.836, -8.532], [-1.965, 4.041, -8.395], [2.039, 3.826, -8.357], [-8.031, 7.955, -7.188], [-11.892, 7.967, -7.127], [-4.056, 4.062, -7.089], [-4.017, 8.03, -7.088], [0.023, 4.019, -7.017], [0.009, 1.974, -5.651], [-8.019, 6.014, -5.654], [-7.997, 9.97, -5.677], [0.008, 6.039, -5.642], [-4.008, 6.031, -5.636], [-6.004, 10.006, -4.245], [-2.001, 6.004, -4.245], [-6.004, 6.004, -4.245], [2.001, 2.001, -4.245], [-2.001, 2.001, -4.245], [-10.006, 8.005, -2.83], [-2.001, 8.005, -2.83], [-6.004, 8.005, -2.83], [2.001, 4.002, -2.83], [-2.001, 4.002, -2.83], [-4.002, 8.005, -1.415], [0.0, 4.002, -1.415], [-4.002, 4.002, -1.415], [-8.005, 8.005, -1.415], [4.002, 4.002, -1.415], [-8.005, 6.004, 0.0], [0.0, 6.004, 0.0], [-4.002, 6.004, 0.0], [-8.005, 10.006, 0.0], [0.0, 2.001, 0.0], [-2.001, 6.004, 1.415], [2.001, 2.001, 1.415], [-2.001, 2.001, 1.415], [-6.004, 6.004, 1.415], [-6.004, 10.006, 1.415], [-2.001, 8.005, 2.83], [2.001, 4.002, 2.83], [-2.001, 4.002, 2.83], [-6.004, 8.005, 2.83], [-10.006, 8.005, 2.83], [0.0, 4.002, 4.245], [-8.005, 8.005, 4.245], [4.002, 4.002, 4.245], [-4.002, 4.002, 4.245], [-4.002, 8.005, 4.245], [-0.006, 6.007, 5.664], [-7.986, 10.0, 5.656], [0.001, 1.991, 5.642], [-4.02, 5.999, 5.66], [-7.999, 6.014, 5.67], [-2.025, 5.958, 7.04], [-1.991, 1.925, 7.072], [-9.985, 9.946, 7.071], [-6.009, 6.142, 7.107], [-5.999, 10.012, 7.123], [-2.068, 7.988, 8.411], [-1.913, 3.961, 8.54], [1.826, 3.951, 8.454], [-9.858, 7.979, 8.56], [-6.081, 8.078, 8.63], [-0.032, 0.312, 9.156], [-4.003, 4.134, 9.458], [-4.034, 8.033, 9.773], [-0.165, 1.982, 10.951], [-4.038, 5.896, 10.992], [-8.712, 10.468, 12.096], [-7.588, 5.465, 12.095], [-1.954, 4.024, 11.874], [0.016, 6.038, 12.092], [-10.604, 8.876, 12.687], [-1.412, 1.157, 13.363], [0.487, 3.238, 13.392], [-4.892, 4.609, 13.381], [-8.31, 7.896, 13.497], [-2.818, 6.533, 13.413], [-6.259, 9.953, 13.526], [-2.574, 3.488, 14.647], [-5.92, 6.881, 14.765], [-3.904, 8.808, 14.835], [-9.319, 10.201, 14.894], [-0.616, 5.474, 14.8], [-11.262, 8.18, 14.93], [-3.615, 5.818, 16.059], [-6.934, 9.134, 16.138], [-0.309, 2.506, 16.116], [-8.942, 7.147, 16.155], [1.702, 4.497, 16.146], [-5.609, 3.83, 16.109], [-4.602, 8.122, 17.554], [-7.989, 11.484, 17.591], [-3.292, 2.826, 17.478], [-6.603, 6.129, 17.506], [-9.991, 9.495, 17.614], [-1.301, 4.826, 17.535], [-9.619, 6.468, 18.89], [-0.988, 1.84, 18.905], [-4.279, 5.139, 18.873], [-7.618, 8.464, 18.882], [1.015, 3.846, 18.918], [-2.265, 7.145, 18.906], [-10.679, 8.833, 20.277], [-1.955, 4.186, 20.242], [-5.24, 7.452, 20.218], [-8.675, 10.831, 20.257], [0.046, 6.182, 20.284], [-7.248, 5.446, 20.272], [0.312, 3.202, 21.703], [-2.943, 6.457, 21.741], [-6.288, 9.795, 21.548], [-1.67, 1.187, 21.667], [-4.941, 4.446, 21.704], [-8.293, 7.783, 21.55]]}, "structure_relaxed_in_r2scan": {"lattice_angstrom": [[4.002, 4.002, 0.0], [-12.007, 8.005, 0.0], [4.731, -2.425, 38.715]], "species": ["Nb", "Nb", "Nb", "Nb", "Nb", "Nb", "Nb", "Nb", "Nb", "Nb", "Nb", "Nb", "Te", "Te", "Nb", "Nb", "Nb", "Be", "Te", "Te", "Te", "Te", "Be", "Be", "Be", "Te", "Te", "Te", "Te", "Te", "Be", "Be", "Be", "Be", "Be", "Te", "Te", "Te", "Te", "Te", "Be", "Be", "Be", "Be", "Be", "Te", "Te", "Te", "Te", "Te", "Be", "Be", "Be", "Be", "Be", "Te", "Te", "Te", "Te", "Te", "Be", "Be", "Be", "Be", "Be", "Te", "Te", "Te", "Te", "Te", "Be", "Be", "Be", "Be", "Be", "Te", "Te", "Te", "Te", "Te", "Be", "Be", "Be", "Be", "Be", "Te", "Te", "Te", "Te", "Te", "Be", "Be", "Be", "Te", "Te", "Te", "Te", "Nb", "Te", "Be", "Nb", "Nb", "Nb", "Nb", "Nb", "Nb", "Nb", "Nb", "Nb", "Nb", "Nb", "Nb", "Nb", "Nb", "Nb", "Nb", "Nb", "Nb", "Nb", "Nb", "Nb", "Nb", "Nb", "Nb", "Nb", "Nb", "Nb", "Nb", "Nb", "Nb", "Nb", "Nb", "Nb", "Nb", "Nb", "Nb", "Nb", "Nb", "Nb", "Nb", "Nb", "Nb"], "cartesian_positions_angstrom": [[-7.409, 5.972, -15.773], [-10.724, 9.309, -15.857], [-0.199, 6.62, -15.835], [-5.431, 7.941, -15.7], [-2.168, 4.572, -15.821], [-8.757, 11.24, -15.755], [-1.844, 1.541, -14.584], [0.166, 3.607, -14.508], [-3.186, 6.948, -14.351], [-6.426, 10.107, -14.274], [-8.392, 8.204, -14.288], [-5.204, 4.948, -14.277], [-11.366, 8.517, -13.272], [-7.922, 5.47, -13.047], [-1.016, 5.86, -13.156], [-2.965, 3.718, -13.104], [2.378, 2.815, -13.023], [1.233, 4.983, -12.398], [-0.403, 3.224, -11.748], [-7.633, 9.323, -11.7], [-3.673, 6.03, -11.712], [0.372, 6.433, -10.651], [1.879, 4.269, -10.56], [-1.925, 6.142, -9.673], [-6.383, 9.891, -9.532], [-10.016, 8.026, -8.655], [-6.054, 4.186, -8.512], [-5.989, 7.853, -8.523], [-1.989, 4.152, -8.388], [2.058, 3.865, -8.343], [-8.019, 7.957, -7.153], [-11.886, 7.968, -7.089], [-4.072, 4.069, -7.076], [-4.025, 8.031, -7.083], [0.021, 4.022, -7.028], [0.007, 1.988, -5.657], [-8.016, 6.011, -5.654], [-7.998, 9.967, -5.671], [0.004, 6.046, -5.65], [-4.011, 6.037, -5.636], [-6.004, 10.006, -4.245], [-2.001, 6.004, -4.245], [-6.004, 6.004, -4.245], [2.001, 2.001, -4.245], [-2.001, 2.001, -4.245], [-10.006, 8.005, -2.83], [-2.001, 8.005, -2.83], [-6.004, 8.005, -2.83], [2.001, 4.002, -2.83], [-2.001, 4.002, -2.83], [-4.002, 8.005, -1.415], [0.0, 4.002, -1.415], [-4.002, 4.002, -1.415], [-8.005, 8.005, -1.415], [4.002, 4.002, -1.415], [-8.005, 6.004, 0.0], [0.0, 6.004, 0.0], [-4.002, 6.004, 0.0], [-8.005, 10.006, 0.0], [0.0, 2.001, 0.0], [-2.001, 6.004, 1.415], [2.001, 2.001, 1.415], [-2.001, 2.001, 1.415], [-6.004, 6.004, 1.415], [-6.004, 10.006, 1.415], [-2.001, 8.005, 2.83], [2.001, 4.002, 2.83], [-2.001, 4.002, 2.83], [-6.004, 8.005, 2.83], [-10.006, 8.005, 2.83], [0.0, 4.002, 4.245], [-8.005, 8.005, 4.245], [4.002, 4.002, 4.245], [-4.002, 4.002, 4.245], [-4.002, 8.005, 4.245], [0.002, 6.003, 5.667], [-7.977, 10.0, 5.656], [0.012, 1.995, 5.646], [-4.015, 5.997, 5.661], [-7.993, 6.014, 5.674], [-2.022, 5.959, 7.033], [-1.98, 1.92, 7.058], [-9.971, 9.958, 7.059], [-5.996, 6.144, 7.093], [-5.99, 10.029, 7.11], [-2.039, 7.982, 8.401], [-1.913, 3.958, 8.542], [1.856, 3.954, 8.457], [-9.841, 7.991, 8.551], [-6.072, 8.081, 8.613], [-0.006, 0.327, 9.141], [-3.996, 4.04, 9.508], [-4.012, 7.981, 9.714], [-0.141, 2.027, 10.934], [-4.08, 5.882, 10.97], [-8.602, 10.679, 12.27], [-7.529, 5.471, 12.155], [-1.961, 4.067, 11.796], [-0.007, 6.069, 12.022], [-10.589, 8.972, 12.675], [-1.485, 1.273, 13.339], [0.462, 3.278, 13.378], [-4.909, 4.598, 13.358], [-8.309, 7.883, 13.568], [-2.874, 6.568, 13.374], [-6.187, 9.89, 13.583], [-2.608, 3.524, 14.684], [-5.936, 6.836, 14.803], [-3.94, 8.776, 14.886], [-9.37, 10.153, 14.915], [-0.638, 5.506, 14.749], [-11.332, 8.161, 14.873], [-3.638, 5.802, 16.061], [-6.952, 9.132, 16.2], [-0.358, 2.499, 16.101], [-8.975, 7.15, 16.213], [1.65, 4.501, 16.125], [-5.623, 3.795, 16.103], [-4.615, 8.116, 17.569], [-8.023, 11.505, 17.578], [-3.327, 2.835, 17.47], [-6.615, 6.112, 17.537], [-10.02, 9.511, 17.588], [-1.323, 4.828, 17.5], [-9.653, 6.477, 18.857], [-1.041, 1.861, 18.861], [-4.298, 5.135, 18.854], [-7.65, 8.482, 18.86], [0.974, 3.861, 18.882], [-2.286, 7.144, 18.877], [-10.726, 8.869, 20.209], [-2.008, 4.205, 20.218], [-5.295, 7.486, 20.187], [-8.727, 10.874, 20.207], [-0.005, 6.193, 20.232], [-7.289, 5.485, 20.22], [0.263, 3.24, 21.632], [-2.993, 6.497, 21.659], [-6.359, 9.836, 21.505], [-1.725, 1.226, 21.606], [-4.985, 4.5, 21.638], [-8.363, 7.841, 21.488]]}}], "notes_on_the_results": {"notes": ["in cells 1, 2, 3 and 4 the two interfaces together are rich in the semiconductor's anions, as the search could choose among a face's endings and add atoms; a real contact with fewer to draw on could have another barrier", "at hole barriers under 0.00 eV the Fermi level is inside r²SCAN's own valence band, whose holes may hold the barrier up", "the search could add or remove atoms at the chemical potentials given, as if from a reservoir, and the interface energy includes what that gained; had the two crystals been their only source, with pure elements left over, the same cells would give 1.10 J/m², or less if those elements reacted in turn"]}, "run_times": ["structure search with the learned potential PET-MAD, 7 runs (87 to 172 atoms): 412 to 868 s each on 16 vCPUs (AMD EPYC).", "r²SCAN relaxation in our DFT code, 4 runs (87 to 149 atoms): 197 to 434 s each on 16 vCPUs (AMD EPYC).", "r²SCAN single point in our DFT code (87 atoms): 324 s on 16 vCPUs (AMD EPYC).", "r²SCAN single point in our DFT code (149 atoms): 141 s on 60 vCPUs (AMD EPYC).", "r²SCAN single point in our DFT code, 2 runs (142 to 144 atoms): 162 to 175 s each on 16 vCPUs (AMD EPYC)."]}